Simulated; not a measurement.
{"formula": "MgIn2Sn", "space_group": "P4/mmm", "property": "electric field gradients and quadrupole couplings", "method": {"name": "r²SCAN", "program": "dft", "known_error": "In our tests on 74 crystals, 83 quadrupole couplings of various elements lay typically 10% from the measured ones, and within 25% four times in five, though small ones can be far off."}, "notes": ["The gradients are for atoms at rest. Vzz is the tensor's principal value of largest size. A coupling is the size of eQVzz/h, for the isotope's tabulated quadrupole moment Q (Stone, IAEA, INDC(NDS)-0833, 2021).", "Spin–orbit coupling is left out, which can move the gradients at and beside In and Sn. In our tests it moved some heavy elements' by next to nothing, and Bi's in Bi₂Se₃ by over half.", "The remaining notes are on the crystal's structure and ground state.", "r²SCAN puts grey tin, the reference for Sn, about 0.1 eV per atom too far below white tin, the metal (against the real difference in Mehl et al., arXiv:2010.07168). So a metal's formation energy can be about 0.1 eV too high for each Sn atom, as our fit to measured intermetallics also finds, with a wide scatter. That changes its energy above the hull only where elemental Sn is a competing phase."], "caution": "Some of these results are doubtful; see the notes after them.", "structure": {"cell": {"a": 4.48, "c": 4.926}, "sites": [["Mg", "1a", 0, 0, 0], ["In", "2e", 0, 0.5, 0.5], ["Sn", "1c", 0.5, 0.5, 0]], "relaxed_in": "r²SCAN", "starting_structure": "a calculated one from the Alexandria database"}, "values": {"sites": {"Mg": {"Vzz_1e21_V_per_m2": 0.4, "asymmetry": 0.0, "isotope": "25Mg", "quadrupole_coupling_size_MHz": 1.95, "highest_NQR_line_MHz": 0.585}, "In": {"Vzz_1e21_V_per_m2": -2.34, "asymmetry": 0.15, "Vzz_axis": "at right angles to c", "isotope": "115In", "quadrupole_coupling_size_MHz": 43.8, "highest_NQR_line_MHz": 7.28}, "Sn": {"Vzz_1e21_V_per_m2": 11.7, "asymmetry": 0.0}}}, "ground_state": {"method": "r²SCAN", "program": "dft", "energy_above_hull_meV_per_atom": 78, "magnetic_order": "none"}, "notes_on_the_results": {"notes": ["By Löwdin's projections, In's p orbital along the axis of Vzz holds 0.75 electrons, and the two across it 0.67 each on average. These counts move charge from anions to cations, so they compare only between sites with like neighbours, and to about 0.03 electron. In our tests an imbalance of under 0.2 electron followed the gradient poorly.", "At Mg and Sn, a coarser mesh of k-points may change the gradient by up to a quarter, or by 0.04 × 10²¹ V/m² where it is small."]}, "run_times": {"this_property": ["r²SCAN single point with electric field gradients (4 atoms, 10,140 k-points): 16 s on 16 vCPUs (Intel Xeon).", "r²SCAN single point with electric field gradients (4 atoms, 3,888 k-points): 14 s on 4 vCPUs (AMD EPYC).", "r²SCAN single point (4 atoms, 2,000 k-points): 27 s on 4 vCPUs (Intel Xeon).", "Together these used 7.0 vCPU-minutes."]}}